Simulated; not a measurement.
{"formula": "InAlSb2", "space_group": "P-4m2", "property": "Seebeck coefficient against doping and temperature", "of": {"carriers": "holes"}, "method": {"name": "Boltzmann equation at a constant relaxation time, on HSE06's bands with spin–orbit coupling, as our own script fitted them to its levels and r²SCAN's", "program": "The DFT code and BoltzTraP2 26.3.1", "known_error": "In our tests on 16 doped crystals with gaps under 1 eV in r²SCAN, it missed 66 measured coefficients by 20 μV/K in the median, and nine in ten by under 70."}, "notes": ["BoltzTraP2 interpolated the bands from 276 k-points that symmetry leaves distinct, and misses further points near the edges by about 1 meV.", "Each mass is that of one parabolic band with as many holes and the same conductivity or Seebeck coefficient.", "The values without an axis are for grains of all orientations side by side.", "While one sign of carrier conducts, the coefficient depends on how the relaxation time changes with energy, and not on its length. The second set of values has scattering in proportion to the density of states, which in doped crystals missed measurements by more, nearly always falling short, and sometimes had the wrong sign.", "Doping only moves the Fermi level in the static crystal's bands, which is crude at 10²¹ per cm³. Phonon drag and polarons are left out, and whether the crystal can be so doped or so heated isn't calculated.", "The remaining notes are on the crystal's structure and ground state.", "Without spin–orbit coupling, a narrow gap in r²SCAN+rVV10 of a compound of Sb, Te, Hg or Tl can be too wide as well as too narrow.", "With spin–orbit coupling a gap in r²SCAN+rVV10 is usually too narrow, so it needn't be nearer the real one than the gap without."], "caution": "Some of these results are doubtful; see the notes after them.", "values": {"net_doping_per_cm3": [1e+18, 1e+19, 1e+20, 1e+21], "seebeck_coefficient_microvolt_per_K": {"300 K": [336, 187, 84, null], "600 K": [494, 306, 149, null], "900 K": [566, 377, 199, 78]}, "seebeck_coefficient_with_scattering_by_density_of_states_microvolt_per_K": {"300 K": [209, 67, 44, null], "600 K": [357, 179, 79, null], "900 K": [440, 258, 114, 20]}, "seebeck_coefficient_by_axis_microvolt_per_K": {"a": {"300 K": [325, 178, 84, null], "600 K": [488, 301, 148, null], "900 K": [562, 374, 198, 78]}, "c": {"300 K": [374, 209, 85, null], "600 K": [510, 318, 150, null], "900 K": [574, 383, 202, 80]}}, "conductivity_over_relaxation_time_1e18_per_ohm_m_s": {"300 K": [0.093, 0.78, 6.7, null], "600 K": [0.073, 0.7, 6.5, null], "900 K": [0.066, 0.65, 6.2, 50]}, "conductivity_over_relaxation_time_by_axis_1e18_per_ohm_m_s": {"a": {"300 K": [0.11, 0.84, 6.9, null], "600 K": [0.077, 0.74, 6.7, null], "900 K": [0.069, 0.68, 6.4, 50]}, "c": {"300 K": [0.067, 0.65, 6.4, null], "600 K": [0.064, 0.63, 6.2, null], "900 K": [0.061, 0.61, 5.9, 49]}}, "undoped_seebeck_coefficient_microvolt_per_K": {"600 K": -446, "900 K": -300}, "undoped_seebeck_coefficient_with_scattering_by_density_of_states_microvolt_per_K": {"600 K": -594, "900 K": -362}, "undoped_seebeck_coefficient_by_axis_microvolt_per_K": {"a": {"600 K": -441, "900 K": -304}, "c": {"600 K": -457, "900 K": -289}}, "undoped_conductivity_over_relaxation_time_1e18_per_ohm_m_s": {"600 K": 0.00013, "900 K": 0.0085}, "undoped_conductivity_over_relaxation_time_by_axis_1e18_per_ohm_m_s": {"a": {"600 K": 0.00014, "900 K": 0.0089}, "c": {"600 K": 0.00012, "900 K": 0.0077}}, "undoped_carriers_of_each_sign_per_cm3": {"600 K": 530000000000000.0, "900 K": 4.1e+16}, "fermi_level_below_the_valence_band_top_eV": {"300 K": [-0.02, 0.05, 0.17, null], "600 K": [-0.14, -0.01, 0.15, null], "900 K": [-0.28, -0.1, 0.11, 0.49]}, "conductivity_mass_in_electron_masses": {"300 K": [0.3, 0.36, 0.42, null], "600 K": [0.39, 0.4, 0.43, null], "900 K": [0.43, 0.43, 0.45, 0.57]}, "seebeck_mass_in_electron_masses": {"300 K": [0.29, 0.4, 0.64, null], "600 K": [0.5, 0.54, 0.65, null], "900 K": [0.61, 0.62, 0.68, 0.91]}, "highest_power_factor_over_relaxation_time_1e10_W_per_m_K2_s": {"300 K": 4.8, "600 K": 15, "900 K": 30}, "doping_at_that_power_factor_per_cm3": {"300 K": 9e+19, "600 K": 2e+20, "900 K": 1e+21}, "seebeck_coefficient_at_that_power_factor_microvolt_per_K": {"300 K": 91, "600 K": 110, "900 K": 78}, "with_a_coefficient_of_at_least_100_microvolt_per_K": {"highest_power_factor_over_relaxation_time_1e10_W_per_m_K2_s": {"300 K": 4.7, "900 K": 30}, "doping_at_that_power_factor_per_cm3": {"300 K": 7e+19, "900 K": 5e+20}, "seebeck_coefficient_at_that_power_factor_microvolt_per_K": {"300 K": 101, "900 K": 100}}, "gap_of_these_bands_eV": 1.02}, "structure": {"cell": {"a": 4.476, "c": 6.34}, "sites": [["In", "1a", 0, 0, 0], ["Al", "1c", 0.5, 0.5, 0.5], ["Sb", "2g", 0, 0.5, 0.2669]], "relaxed_in": "r²SCAN+rVV10", "starting_structure": "a calculated one from the Materials Project"}, "ground_state": {"method": "r²SCAN+rVV10", "program": "dft", "energy_above_hull_meV_per_atom": 8, "magnetic_order": "none"}, "notes_on_the_results": {"notes": ["The bands are r²SCAN's, corrected by a fit to HSE06's own levels at 63 k-points. Near the edges the fit misses a point that is left out of it by about 4 meV, on average.", "The bands have a gap of 1.02 eV, against a gap of 0.81 eV in r²SCAN with spin–orbit coupling.", "Within 0.3 eV of their top, the valence bands have maxima at Γ (one valley) and at Γ (one valley, 0.11 eV lower).", "The undoped values hang on the gap, and the coefficient above all on the assumption that electrons and holes have the same relaxation time. At 600 and 900 K they hold only for a perfect crystal, since a real one's defects can outnumber so few carriers. At 300 K the gap is too wide for the sums to give them.", "A null Seebeck coefficient at one doping is where the Fermi level would lie over 0.5 eV beyond the gap, which wasn't calculated.", "The highest power factor is sought among the dopings of 10¹⁷ to 10²¹ per cm³ that give the coefficient the carriers' own sign, and leave the Fermi level within 0.5 eV of the gap. At 900 K it is still rising at one of those limits. At 300 and 900 K its coefficient is under 100 μV/K in size, so the carriers' own conduction of heat would leave a poor thermoelectric.", "The remaining notes are on the crystal's structure and ground state.", "The crystal lies 8 meV per atom above another structure of this formula, one from Alexandria in space group I-42d."]}, "run_times": {"this_property": ["r²SCAN single point, 2 runs (4 atoms): 3 s (294 k-points) and 6 s (72 k-points) on 4 vCPUs.", "r²SCAN single point with band energies, 2 runs (4 atoms, 72 k-points): 10 s (bands at 27 k-points) and 13 s (bands at 66 k-points) on 4 vCPUs (Intel Xeon).", "r²SCAN+SOC single point with band energies, 3 runs (4 atoms, 72 k-points): from 10 s (bands at 4 k-points) to 22 s (bands at 40 k-points) on 4 vCPUs (AMD EPYC), summing to 48 s.", "r²SCAN+SOC single point with band energies, 3 runs (4 atoms, 72 k-points): from 8 s (bands at 78 k-points) to 16 s (bands at 125 k-points) on 16 vCPUs (AMD EPYC), summing to 37 s.", "Gaussian-process model of a hybrid's correction to the bands, 3 runs: 2 to 3 s each on 4 vCPUs (Intel Xeon), summing to 7 s.", "HSE06+SOC single point with band energies, 2 runs (4 atoms, 64 k-points, light settings): 58 s (bands at 20 k-points) and 74 s (bands at 28 k-points) on 16 vCPUs (AMD EPYC).", "BoltzTraP2, band interpolation and Boltzmann transport (4 atoms, 14 bands, 276 irreducible k-points): 18 s on 4 vCPUs (Intel Xeon).", "BoltzTraP2, band interpolation and search for valleys (4 atoms, 14 bands, 276 irreducible k-points): 21 s on 4 vCPUs (Intel Xeon).", "Together these used 53 vCPU-minutes."]}}